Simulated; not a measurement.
{"formula": "Sr3ZnPtO6", "space_group": "R-3c", "property": "vacancy", "of": {"defect": "Zn vacancy", "charge": 0}, "method": {"name": "r²SCAN supercell, relaxed in a fixed cell", "program": "dft", "known_error": "In 25 pure metals the vacancy's energy was 0.3 eV from the measured one on average and up to 1.1 eV off, and five vacancies other than O's in compounds with a gap were 0.2 to 1.1 eV too low; no alloy or metallic compound was checked, and of magnetic compounds only two oxides, whose O vacancies were 0.3 and 0.9 eV too high."}, "notes": ["It is in a supercell of 88 atoms that repeats every 11.2 Å.", "In the compound the chemical potential of Zn is at most its element's, and wherever it is lower, the vacancy costs less by as much.", "Only the neutral defect was calculated, though in a crystal with a gap a charged one may cost less.", "The values leave out spin–orbit coupling.", "The remaining notes are on the crystal's structure and ground state.", "In our tests on compounds of Rh, Ir, Pd, Pt or Au with oxygen or a halogen, the gap in r²SCAN was typically 30 to 50% narrower than HSE06's, which may itself be too wide."], "caution": "Some of these results are doubtful; see the notes after them.", "structure": {"cell": {"a": 9.602, "c": 11.245}, "sites": [["Sr", "18e", 0.3644, 0, 0.25], ["Zn", "6a", 0, 0, 0.25], ["Pt", "6b", 0, 0, 0], ["O", "36f", 0.0202, 0.1727, 0.3861]], "relaxed_in": "r²SCAN", "starting_structure": "a measured one from the Crystallography Open Database"}, "values": {"formation_energy_with_its_atom_put_in_its_element_eV": 4.05, "the_same_with_no_atom_moved_eV": 5.23, "element_as": "hcp Zn (space group P6_3/mmc)", "change_of_net_moment_muB": 1.8}, "ground_state": {"method": "r²SCAN", "program": "dft", "energy_above_hull_meV_per_atom": 0, "magnetic_order": "none"}, "notes_on_the_results": {"notes": ["Relaxing moves the nearest atoms: 6 O by 0.20 Å outwards.", "The crystal's gap in r²SCAN is 3.09 eV, and the vacancy leaves 2.0 holes in the valence band or near it. Electrons or holes crowd the band of so small a cell, and an estimate of that, 0.02 eV, has been taken off the energy.", "Many real oxides, nitrides and halides trap a hole on one or two anions beside a cation's vacancy, and a functional without exact exchange tends to spread it. So such a vacancy's empty levels may lie much deeper in the gap, and nothing here shows that it is a shallow acceptor.", "A learned potential (PET-OMat) gave DFT its first guess, and found no other low minimum by pushing the atoms around this vacancy. Two further starting structures for DFT had a new bond between two of the vacancy's anions. Those gave no clearly lower form. Also relaxed: the same site from a starting structure with bonded anions, 2.10 eV higher (its largest move is O's 0.96 Å and its shortest new contact is O–O at 1.46 Å)."]}, "run_times": {"this_property": ["The learned potential PET-OMat, relaxations of a supercell with a vacancy (87 atoms, 1 defect position): 51 s on 16 vCPUs (AMD EPYC).", "r²SCAN relaxation in a fixed cell, 6 runs (4 k-points): from 24 s (87 atoms, 5 steps) to 53 s (87 atoms, spin-polarised, 5 steps) on 16 vCPUs (AMD EPYC), summing to 3.7 min.", "r²SCAN single point, 12 runs (87 atoms, spin-polarised): from 24 s to 1.7 min (both of those: 4 k-points) on 16 vCPUs (AMD EPYC), summing to 8.4 min.", "r²SCAN single point, 2 runs (22 atoms): 8 s (16 k-points) and 13 s (108 k-points) on 4 vCPUs (AMD EPYC).", "Together these used 3.5 vCPU-hours.", "Its runs, timed or not, include those on the perfect crystal, but not any shared ones behind its element's energy."]}}